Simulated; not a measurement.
{"formula": "Ti8MnPd3", "space_group": "P4/mmm", "property": "magnetocrystalline anisotropy and orbital moments", "method": {"name": "r²SCAN with spin–orbit coupling, in the projected form, by second variation, summed by tetrahedra", "program": "dft", "known_error": "On 20 ferromagnetic metals in our tests, given their measured structures and orders, it had the measured easy direction for 16 and the anisotropy constant within a factor of two for 10, but another order can reverse its sign. r²SCAN has no unique form for spins that can tilt. On 60 random magnets with small cells, in the DFT code but with smearing, older PAW data and coarser k-meshes, the spin–orbit part in its multicollinear form, which we trust less, differed from the projected form's by a median of 21%, and had the other sign for 6. In the projected form, second variation came within 10% of self-consistent runs for 56 of the 58 of those that had both."}, "notes": ["The anisotropy is for 0 K, and includes the dipolar energy. We haven't tested the orbital moments against measurements.", "An element's sites are numbered as they come in the structure.", "The remaining notes are on the crystal's structure and ground state.", "r²SCAN can give a metal moments that are too large, or that the real one lacks, and can choose the wrong order."], "caution": "The crystal's structure or ground state is in some doubt; see the notes after the results.", "structure": {"cell": {"a": 3.112, "c": 19.569}, "sites": [["Ti", "2g", 0, 0, 0.1643], ["Ti", "2g", 0, 0, 0.3302], ["Ti", "2h", 0.5, 0.5, 0.0765], ["Ti", "2h", 0.5, 0.5, 0.417], ["Mn", "1a", 0, 0, 0], ["Pd", "1b", 0, 0, 0.5], ["Pd", "2h", 0.5, 0.5, 0.2476]], "relaxed_in": "r²SCAN", "starting_structure": "a calculated one, made by putting other elements into a structure from the Materials Project or the Crystallography Open Database and relaxing it with the learned potential PET-OMat"}, "values": {"anisotropy_constant_MJ_per_m3": -0.015, "anisotropy_energy_meV_per_magnetic_atom": -0.017, "easy_plane_at_right_angles_to": "c", "direction_is_clear_of_the_k_point_error": true, "orbital_moments_μB": {"spins along c": {"Ti3": -0.004, "Mn": 0.013}, "spins along a": {"Ti3": -0.005, "Mn": 0.011}}}, "ground_state": {"method": "r²SCAN", "program": "dft", "energy_above_hull_meV_per_atom": 23, "magnetic_order": "antiferromagnetic", "kind_of_order_is_decided_in_this_method": false}, "notes_on_the_results": {"notes": ["In the calculated order, spins are parallel out to 18.93 Å, and opposed in all of the Mn–Mn pairs at 19.57 Å and in none at 19.68 Å. The real crystal's pattern can be another.", "Spin–orbit coupling is added to the collinear state by second variation. In r²SCAN the spin moments within atomic spheres are Ti1 ±0.17, Ti3 ±0.49, Mn ±2.83 μB. The magnetic atoms are taken to be those of Mn.", "The spins lie in the plane at right angles to c. Along c they cost 0.0175 meV per magnetic atom more, so K = −0.0148 MJ/m³, to within about 0.0032 from the k-points and how they are summed.", "In meV per magnetic atom, the energy along a less that along c is made of +0.026 from spin–orbit coupling in second variation with smearing, +0.004 from removing the smearing and −0.047 from the dipolar fields between the atoms (without a sample's shape). Half the change in each element's spin–orbit energy is Ti −0.017, Mn +0.027, Pd +0.014. That splits what two elements cause together equally between them, and would add up to the first part if second order were exact.", "Orbital moments are means over a site's atoms, projected on orthogonalised (Löwdin) atomic orbitals, in second variation, and positive where parallel to the atom's spin.", "The dipolar part is summed over the spin density of the run without spin–orbit coupling. It leaves out each atom's field on itself, taking an atom to be all the points that lie nearest to it. With touching spheres as the atoms, it would be −0.044 meV per magnetic atom, in place of −0.047.", "In its projected form, r²SCAN sees the spin density only along the direction that is being tested, so a tilt of the spins away from that direction has no exchange field.", "The finest k-mesh has 1,152 points. The directions' energies are summed on it by tetrahedra, which have no smearing but converge more slowly with the k-mesh. The density, the spin and orbital moments and the elements' shares have a Gaussian smearing of 0.1 eV. The PAW data and the cutoff, of 528 eV, are the defaults of the DFT code.", "The remaining notes are on the crystal's structure and ground state.", "The magnetic order is undecided, since the lowest states are too close to rank with confidence."]}, "run_times": {"this_property": ["r²SCAN single point (24 atoms, 144 k-points, spin-polarised): 77 s on 8 vCPUs (Intel Xeon).", "NumPy and SciPy, dipolar sum over the spin density: 18 s on 8 vCPUs (Intel Xeon).", "r²SCAN single point with force-theorem magnetic anisotropy, continued from the converged state, 2 runs (24 atoms, 144 k-points, spin-polarised): 3.0 min and 11 min (1,152-point k-mesh for the non-self-consistent bands) on 8 vCPUs (Intel Xeon).", "Together these used 2.0 vCPU-hours."]}}